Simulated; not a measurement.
{"formula": "Cu2CoSnSe4", "space_group": "I-42m", "property": "electronic permittivity and Born charges", "method": {"name": "HSE06 perturbation theory, with the ions held, on the structure from r²SCAN, in its magnetic order and averaged over that order's domains", "program": "dft", "known_error": "In our tests of HSE06 on 15 magnetic insulators, beside four in which it gave no value or didn't finish, the electronic permittivity was typically 6% from the measured one, and no crystal's mean error was much over 10%, except in two compounds of Eu, whose values were 20 and 51% too high."}, "notes": ["The structure's stability wasn't tested in HSE06.", "The values leave out spin–orbit coupling.", "The remaining notes are on the crystal's structure and ground state.", "r²SCAN can choose the wrong magnetic order, or give one to a crystal that really has none."], "caution": "Some of these results are doubtful; see the notes after them.", "structure": {"cell": {"a": 5.667, "c": 11.283}, "sites": [["Cu", "4d", 0, 0.5, 0.25], ["Co", "2a", 0, 0, 0], ["Sn", "2b", 0, 0, 0.5], ["Se", "8i", 0.2359, 0.2359, 0.1328]], "relaxed_in": "r²SCAN", "starting_structure": "a measured one from the Crystallography Open Database"}, "values": {"electronic_permittivity": null, "refractive_index": null, "principal_refractive_indices": null, "birefringence": null, "reflectance_below_the_gap": null, "electronic_polarisability_Å3_per_formula_unit": null, "electronic_permittivity_tensor": null, "born_charges_e": null}, "ground_state": {"method": "r²SCAN", "program": "dft", "energy_above_hull_meV_per_atom": 0, "magnetic_order": "antiferromagnetic"}, "notes_on_the_results": {"notes": ["The numbers that follow are only as calculated, and are too unsure to count as results. The response to a field didn't converge with the k-points of our usual mesh, and a run on a finer one gave no result.", "Electronic permittivity ε∞, with the ions held: 8.35 in the plane of a and b and 8.58 along c, with a mean of 8.42. Well below the gap and above the vibrations, the mean gives a refractive index of 2.902, and the birefringence is 0.040, with the higher index for a field along c.", "Born charges in e, as means over directions: Cu +0.83, Co +1.50 (principal values +1.10, +1.70 and +1.70), Sn +2.94, Se −1.53 (principal values −2.19, −1.33 and −1.07).", "Where the gap without exact exchange is narrow or closed, as it is here, HSE06's electronic permittivity can be far off.", "The remaining notes are on the crystal's structure and ground state.", "Without a U, the gap in r²SCAN of a compound with moments on an open d shell can be several times too narrow."]}, "run_times": {"this_property": ["HSE06 single point (16 atoms, 24 k-points, spin-polarised): 1.8 min on 16 vCPUs (AMD EPYC).", "HSE06 DFPT permittivity and Born charges with their ground state (16 atoms, 24 k-points, spin-polarised): 1.7 h on 32 vCPUs (AMD EPYC).", "PBEsol+U single point, 4 runs (16 atoms, spin-polarised): from 11 s (25 k-points, light settings) to 24 s (30 k-points) on 4 vCPUs (AMD EPYC), summing to 67 s.", "PBEsol+U single point (16 atoms, 288 k-points, spin-polarised): 32 s on 16 vCPUs (AMD EPYC).", "PBEsol+U search for the lowest filling of the orbitals, 2 runs (16 atoms, 15 k-points, spin-polarised, light settings): 10 to 66 s each on 4 vCPUs (AMD EPYC).", "PBEsol+U single point with band energies, 2 runs (16 atoms, 288 k-points, spin-polarised): 52 s (bands at 20 k-points) and 96 s (bands at 141 k-points) on 16 vCPUs (AMD EPYC).", "HSE06 DFPT permittivity and Born charges with their ground state, unfinished (16 atoms, 98 k-points, spin-polarised): 10 h on 32 vCPUs (AMD EPYC).", "Together these used 376 vCPU-hours."]}}